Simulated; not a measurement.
{"formula": "YSnF7", "space_group": "P2_1", "property": "phonon spectrum", "method": {"name": "harmonic phonons by finite displacements in r²SCAN", "program": "Our DFT code for the forces and phonopy 4.13 for the interpolation, with our own scripts for the force constants and sums", "known_error": "In our tests of r²SCAN, 11 of 136 crystals with a measured structure had an imaginary mode, and in 7 crystals whose lowest mode was at 20i to 73i cm⁻¹, VASP's lay within 9 cm⁻¹ of it."}, "notes": ["The LO–TO splitting is from Born charges and ε∞ found by perturbation theory in our DFT code with r²SCAN.", "The optical frequencies at Γ are without the shift of the longitudinal modes.", "The zone's boundary is listed only where a wave doubles the cell.", "A negative frequency is an imaginary one.", "Wavevectors q are in the reciprocal axes of the conventional cell.", "The values leave out spin–orbit coupling.", "The remaining notes are on the crystal's structure and ground state.", "A real form can lie above another if it is made at high pressure or temperature. DFT can also misrank two forms, as r²SCAN puts rutile above anatase, and hcp Co above bcc.", "The gap of a halide in r²SCAN is typically 25 to 35% too narrow, by our tests."], "caution": "Some of these results are doubtful; see the notes after them.", "values": {"has_imaginary_modes": null, "highest_frequency_cm-1": 654, "optical_frequencies_at_gamma_cm-1": [35, 38, 58, 69, 79, 91, 122, 130, 137, 142, 156, 160, 163, 165, 175, 175, 178, 180, 187, 194, 195, 197, 212, 216, 227, 237, 242, 252, 260, 268, 274, 276, 293, 297, 297, 323, 326, 426, 456, 462, 475, 478, 542, 542, 557, 559, 563, 570, 590, 619, 638], "highest_longitudinal_frequency_at_gamma_cm-1": 646, "frequencies_at_zone_boundary_cm-1": {"q = (1/2, 0, 0)": [-5, 50, 67, 81, 87, 89, 95, 99, 107, 117, 119, 133, 146, 147, 149, 154, 162, 170, 177, 182, 188, 189, 195, 209, 213, 216, 224, 234, 239, 245, 248, 255, 256, 276, 290, 295, 298, 303, 312, 323, 426, 460, 474, 478, 488, 489, 548, 550, 563, 566, 618, 618, 642, 643], "q = (1/2, 0, 1/2)": [16, 57, 82, 88, 91, 91, 96, 102, 116, 116, 126, 129, 129, 141, 146, 156, 162, 168, 178, 190, 191, 196, 204, 211, 212, 216, 224, 225, 237, 238, 250, 252, 267, 269, 286, 291, 300, 304, 311, 325, 426, 466, 475, 479, 483, 489, 542, 543, 554, 556, 613, 628, 647, 654], "q = (0, 0, 1/2)": [27, 37, 44, 46, 56, 68, 70, 96, 114, 117, 123, 124, 136, 144, 155, 158, 159, 168, 173, 180, 181, 191, 194, 211, 215, 215, 222, 231, 237, 258, 260, 263, 266, 277, 284, 290, 300, 306, 312, 326, 427, 460, 474, 475, 501, 516, 543, 543, 561, 562, 615, 618, 637, 642], "q = (1/2, 1/2, 0)": [52, 52, 72, 72, 76, 76, 103, 103, 116, 116, 135, 135, 146, 146, 155, 155, 165, 165, 173, 173, 182, 182, 194, 194, 207, 207, 216, 216, 221, 221, 264, 264, 284, 284, 288, 288, 311, 311, 330, 330, 442, 442, 467, 467, 542, 542, 556, 556, 567, 567, 585, 585, 622, 622], "q = (1/2, 1/2, 1/2)": [71, 71, 75, 75, 94, 94, 104, 104, 118, 118, 129, 129, 142, 142, 149, 149, 162, 162, 171, 171, 184, 184, 198, 198, 210, 210, 215, 215, 243, 243, 251, 251, 267, 267, 303, 303, 313, 313, 321, 321, 442, 442, 480, 480, 520, 520, 543, 543, 562, 562, 608, 608, 625, 625], "q = (0, 1/2, 0)": [71, 71, 89, 89, 96, 96, 104, 104, 121, 121, 127, 127, 141, 141, 153, 153, 170, 170, 175, 175, 186, 186, 195, 195, 211, 211, 222, 222, 243, 243, 256, 256, 266, 266, 293, 293, 304, 304, 314, 314, 450, 450, 478, 478, 490, 490, 547, 547, 565, 565, 619, 619, 638, 638], "q = (0, 1/2, 1/2)": [75, 75, 92, 92, 99, 99, 111, 111, 117, 117, 127, 127, 138, 138, 156, 156, 170, 170, 177, 177, 180, 180, 204, 204, 211, 211, 224, 224, 241, 241, 257, 257, 260, 260, 287, 287, 305, 305, 318, 318, 453, 453, 476, 476, 489, 489, 541, 541, 554, 554, 618, 618, 649, 649]}, "dispersion_cm-1": {"(ζ, 0, 0)": {"ζ = 0": [0, 0, 0, 35, 39, 58, 69, 79, 91, 122, 130, 137, 142, 156, 160, 164, 165, 175, 176, 178, 180, 188, 194, 197, 207, 212, 227, 237, 237, 252, 255, 267, 274, 276, 292, 293, 297, 297, 324, 326, 426, 461, 462, 475, 478, 542, 547, 559, 561, 570, 590, 614, 638, 646], "ζ = 1/4*": [12, 31, 46, 59, 72, 78, 88, 91, 96, 109, 120, 135, 145, 151, 156, 163, 164, 174, 176, 181, 182, 191, 195, 204, 208, 220, 223, 234, 239, 245, 253, 257, 265, 283, 287, 294, 297, 301, 320, 324, 426, 460, 469, 475, 479, 520, 548, 551, 562, 567, 609, 616, 637, 646], "ζ = 5/12*": [-6, 48, 63, 79, 86, 89, 96, 99, 106, 110, 120, 133, 146, 147, 151, 156, 162, 171, 178, 181, 187, 189, 196, 210, 210, 219, 224, 234, 238, 244, 248, 254, 259, 278, 289, 296, 297, 303, 313, 323, 426, 460, 474, 478, 482, 498, 548, 550, 563, 566, 616, 618, 640, 644], "ζ = 1/2": [-5, 50, 67, 81, 87, 89, 95, 99, 107, 117, 119, 133, 146, 147, 149, 154, 162, 170, 177, 182, 188, 189, 195, 209, 213, 216, 224, 234, 239, 245, 248, 255, 256, 276, 290, 295, 298, 303, 312, 323, 426, 460, 474, 478, 488, 489, 548, 550, 563, 566, 618, 618, 642, 643]}, "(0, ζ, 0)": {"ζ = 0": [0, 0, 0, 36, 37, 59, 69, 79, 91, 122, 130, 137, 143, 158, 160, 163, 166, 175, 175, 178, 187, 188, 195, 196, 207, 216, 227, 234, 242, 244, 260, 268, 268, 274, 278, 293, 297, 298, 323, 327, 442, 456, 462, 475, 478, 542, 551, 557, 563, 570, 590, 619, 632, 645], "ζ = 1/4*": [40, 48, 58, 67, 72, 83, 92, 93, 103, 119, 128, 131, 142, 154, 154, 164, 166, 171, 176, 177, 184, 186, 194, 195, 208, 224, 224, 231, 239, 247, 252, 260, 264, 280, 282, 286, 300, 303, 320, 322, 445, 454, 465, 479, 483, 516, 549, 553, 563, 568, 608, 624, 627, 644], "ζ = 1/2": [71, 71, 89, 89, 96, 96, 104, 104, 121, 121, 127, 127, 141, 141, 153, 153, 170, 170, 175, 175, 186, 186, 195, 195, 211, 211, 222, 222, 243, 243, 256, 256, 266, 266, 293, 293, 304, 304, 314, 314, 450, 450, 478, 478, 490, 490, 547, 547, 565, 565, 619, 619, 638, 638]}, "(0, 0, ζ)": {"ζ = 0": [0, 0, 0, 35, 38, 58, 69, 79, 91, 122, 130, 138, 142, 156, 160, 163, 165, 175, 176, 180, 182, 191, 194, 197, 208, 212, 221, 234, 237, 252, 256, 265, 270, 276, 293, 293, 297, 300, 324, 326, 426, 461, 470, 476, 478, 542, 543, 559, 560, 570, 586, 619, 638, 644], "ζ = 1/4*": [25, 28, 33, 37, 54, 64, 72, 78, 99, 117, 125, 140, 142, 150, 154, 162, 163, 170, 173, 180, 183, 189, 196, 202, 208, 218, 226, 229, 238, 254, 256, 265, 268, 279, 286, 295, 298, 301, 320, 325, 427, 461, 473, 475, 485, 537, 543, 546, 561, 563, 602, 622, 634, 644], "ζ = 1/2": [27, 37, 44, 46, 56, 68, 70, 96, 114, 117, 123, 124, 136, 144, 155, 158, 159, 168, 173, 180, 181, 191, 194, 211, 215, 215, 222, 231, 237, 258, 260, 263, 266, 277, 284, 290, 300, 306, 312, 326, 427, 460, 474, 475, 501, 516, 543, 543, 561, 562, 615, 618, 637, 642]}}, "density_of_states": {"bin_width_cm-1": 40, "percent_of_modes": [1, 6, 11, 11, 13, 11, 9, 9, 2, 0, 1, 6, 4, 6, 2, 6, 2], "percent_imaginary": "<0.1"}, "mean_frequency_cm-1": null, "zero_point_energy_meV_per_atom": null, "vibrational_entropy_J_per_K_mol_atoms": null, "isochoric_heat_capacity_J_per_K_mol_atoms": null}, "structure": {"cell": {"a": 5.962, "b": 5.681, "c": 8.134, "beta": 102.74}, "sites": [["Y", "2a", 0.1563, 0, 0.1884], ["Sn", "2a", 0.3123, -0.0084, 0.7258], ["F", "2a", 0.0553, 0.2149, 0.706], ["F", "2a", 0.0384, 0.2972, 0.0192], ["F", "2a", 0.1074, 0.7143, 0.708], ["F", "2a", 0.2666, 0.9982, 0.4797], ["F", "2a", 0.3691, 0.991, 0.973], ["F", "2a", 0.4546, 0.7439, 0.2591], ["F", "2a", 0.4339, 0.2673, 0.2674]], "relaxed_in": "r²SCAN", "starting_structure": "a measured one from the Crystallography Open Database"}, "ground_state": {"method": "r²SCAN", "program": "our DFT code", "energy_above_hull_meV_per_atom": 8, "magnetic_order": "none"}, "notes_on_the_results": {"notes": ["The force constants are from frozen waves at 8 distinct wavevectors, on a superlattice that is at least 11 Å across. One more wave was calculated, where the interpolation was imaginary.", "It isn't settled whether any mode is imaginary. The lowest calculated mode is 6i cm⁻¹ at q = (3/8, 0, −1/8). That mode's stiffness is within the calculation's noise of zero. It has 96% of its kinetic energy on F. F moves furthest.", "The sums over the modes don't count as values, since they need every mode to be real, which is in doubt. With every imaginary mode taken as a real one of the same size, the sums over the zone give a mean frequency of 277 cm⁻¹, a zero-point energy of 51.5 meV per atom, and at 298 K an entropy of 25.3 and a heat capacity of 20.9 J/(K·mol of atoms). The lowest gap in the spectrum runs from 331 to 426 cm⁻¹.", "The dispersion's lines are in the reciprocal axes of the conventional cell, and run from Γ up to the wave that doubles the primitive cell. A point with * is interpolated, which is least sure for the lowest branches, and can make a real mode imaginary. At ζ = 0 the longitudinal modes have their shift for that direction. Here the interpolation may well make the lowest modes too soft.", "The remaining notes are on the crystal's structure and ground state.", "The crystal lies 8 meV per atom above another structure of this formula, one from the Materials Project in space group P2_1/c."]}, "run_times": {"this_property": ["Our DFT code, r²SCAN single point, 56 runs (18 atoms, 48 k-points): 23 to 32 s each on 4 vCPUs (AMD EPYC), summing to 25 min.", "Our DFT code, r²SCAN single point, 216 runs: from 12 s (36 atoms, 24 k-points) to 1.7 min (144 atoms, 6 k-points) on 16 vCPUs (AMD EPYC), summing to 86 min.", "Our DFT code, r²SCAN DFPT permittivity and Born charges with their ground state (18 atoms, 36 k-points, further k-points of its own for the field's response): 17 s on 16 vCPUs (AMD EPYC).", "phonopy, phonon spectrum and thermal properties from given force constants (18 atoms): 11 s on 4 vCPUs (Intel Xeon).", "phonopy, phonon density of states from given force constants (18 atoms): 4 s on 4 vCPUs (Intel Xeon).", "phonopy, phonon dispersion from given force constants (18 atoms): 2 s on 4 vCPUs (Intel Xeon).", "Together these used 25 vCPU-hours."]}}